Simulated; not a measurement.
{"formula": "Sc3Mg4Pd4", "space_group": "Immm", "property": "electric field gradients and quadrupole couplings", "method": {"name": "r²SCAN", "program": "our DFT code", "known_error": "In our tests on 74 crystals, 83 quadrupole couplings of various elements lay typically 10% from the measured ones, and within 25% four times in five, though small ones can be far off."}, "notes": ["The gradients are for atoms at rest. Vzz is the tensor's principal value of largest size. A coupling is the size of eQVzz/h, for the isotope's tabulated quadrupole moment Q (Stone, IAEA, INDC(NDS)-0833, 2021). A site's number counts its element's sites in the structure's order."], "caution": "Some of these results are doubtful; see the notes after them.", "values": {"sites": {"Sc1": {"Vzz_1e21_V_per_m2": 3.39, "asymmetry": 0.42, "Vzz_axis": "along c", "isotope": "45Sc", "quadrupole_coupling_size_MHz": 18.0, "highest_NQR_line_MHz": 3.79}, "Sc2": {"Vzz_1e21_V_per_m2": 2.64, "asymmetry": 0.46, "Vzz_axis": "along b", "isotope": "45Sc", "quadrupole_coupling_size_MHz": 14.1, "highest_NQR_line_MHz": 2.95}, "Mg": {"Vzz_1e21_V_per_m2": -1.25, "asymmetry": 0.7, "isotope": "25Mg", "quadrupole_coupling_size_MHz": 5.99, "highest_NQR_line_MHz": 1.67}, "Pd1": {"Vzz_1e21_V_per_m2": 4.25, "asymmetry": 0.24, "isotope": "105Pd", "quadrupole_coupling_size_MHz": 67.8, "highest_NQR_line_MHz": 20.1}, "Pd2": {"Vzz_1e21_V_per_m2": 1.27, "asymmetry": 0.79, "isotope": "105Pd", "quadrupole_coupling_size_MHz": 20.3, "highest_NQR_line_MHz": 5.57}}}, "structure": {"cell": {"a": 3.293, "b": 8.056, "c": 15.82}, "sites": [["Sc", "2a", 0, 0, 0], ["Sc", "4j", 0.5, 0, 0.4003], ["Mg", "8l", 0, 0.3139, 0.3333], ["Pd", "4h", 0, 0.2062, 0.5], ["Pd", "4i", 0, 0, 0.2619]], "relaxed_in": "r²SCAN", "starting_structure": "a calculated one from the Alexandria database"}, "ground_state": {"method": "r²SCAN", "program": "our DFT code", "energy_above_hull_meV_per_atom": 59, "magnetic_order": "none"}, "notes_on_the_results": {"notes": ["The gradient at Pd1 and Pd2 is what is left of large parts that cancel. In our repeats of gradients over 0.3 × 10²¹ V/m² that passed our other checks, our DFT code's and VASP's sizes differed by over a quarter at 3 of 36 sites of Pd and 12 of 55 of Pt.", "At Mg, Pd1 and Pd2, a coarser mesh of k-points may change the gradient by up to a quarter, or by 0.04 × 10²¹ V/m² where it is small."]}, "run_times": {"this_property": ["Our DFT code, r²SCAN single point with electric field gradients, 2 runs (11 atoms): 8 s (480 k-points) and 11 s (900 k-points) on 16 vCPUs (AMD EPYC)."]}}